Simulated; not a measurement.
{"formula": "Rb3NpPu2Se6", "space_group": "C2/m", "property": "electric field gradients and quadrupole couplings", "method": {"name": "r²SCAN+rVV10", "program": "dft", "known_error": "In our tests on 74 crystals, none a known magnet or with a U, 83 quadrupole couplings lay typically 10% from the measured ones, but small ones can be far off, and in four salts with nearly degenerate d orbitals Fe's Mössbauer splittings were mostly 1.6 to 3 times too large."}, "notes": ["The gradients are for atoms at rest. Vzz is the tensor's principal value of largest size. A coupling is the size of eQVzz/h, for the isotope's tabulated quadrupole moment Q (Stone, IAEA, INDC(NDS)-0833, 2021). A site's number counts its element's sites in the structure's order.", "Spin–orbit coupling is left out, which can move the gradients at and beside Np and Pu. In our tests it moved some heavy elements' by next to nothing, and Bi's in Bi₂Se₃ by over half.", "The gradients are those of the magnetic state, whose order, uneven filling of the orbitals or slight distortion can give a site a gradient or an asymmetry that the structure's symmetry forbids. Where it makes a site's atoms differ, the largest is given. An NQR line leaves out the hyperfine field of that order, which would split it.", "The remaining notes are on the crystal's structure and ground state.", "A partly filled 5f shell has several states in r²SCAN, and a calculation can end in one that is up to 0.1 eV per atom above the lowest, with another gap and another ranking of the magnetic orders.", "The ground state's moments on neptunium and plutonium are the spins alone, without the orbital moments that spin–orbit coupling brings. The real moments on neptunium and plutonium, and their order, may be quite different, or they may vanish.", "r²SCAN puts the filled 5f levels of neptunium and plutonium too high and the empty ones too low, so the real gap may be much wider than r²SCAN's.", "r²SCAN+rVV10 can choose the wrong magnetic order, or give one to a crystal that really has none."], "caution": "Some of these results are doubtful; see the notes after them.", "values": {"sites": {"Rb1": {"Vzz_1e21_V_per_m2": -4.6, "asymmetry": 0.02, "Vzz_axis": "at 45° to its shortest bond (to Se)", "isotope": "87Rb", "quadrupole_coupling_size_MHz": 14.8, "highest_NQR_line_MHz": 7.42}, "Rb2": {"Vzz_1e21_V_per_m2": -4.53, "asymmetry": 0.03, "Vzz_axis": "at 46° to its shortest bond (to Se)", "isotope": "87Rb", "quadrupole_coupling_size_MHz": 14.6, "highest_NQR_line_MHz": 7.31}, "Np": {"Vzz_1e21_V_per_m2": null}, "Pu": {"Vzz_1e21_V_per_m2": null}, "Se1": {"Vzz_1e21_V_per_m2": -0.63, "asymmetry": 0.97}, "Se2": {"Vzz_1e21_V_per_m2": 0.69, "asymmetry": 0.61}}}, "structure": {"cell": {"a": 7.465, "b": 13.029, "c": 8.247, "beta": 107.68}, "sites": [["Rb", "2a", 0, 0, 0], ["Rb", "4g", 0, 0.3331, 0], ["Np", "2d", 0, 0.5, 0.5], ["Pu", "4h", 0, 0.1666, 0.5], ["Se", "4i", 0.2319, 0, 0.7001], ["Se", "8j", 0.2337, 0.3336, 0.6999]], "relaxed_in": "r²SCAN+rVV10", "starting_structure": "a calculated one from the Alexandria database"}, "ground_state": {"method": "r²SCAN+rVV10", "program": "dft", "energy_above_hull_meV_per_atom": 0, "magnetic_order": "ferromagnetic", "kind_of_order_is_decided_in_this_method": false}, "notes_on_the_results": {"notes": ["In 10²¹ V/m², Vzz comes out as +11.5 (asymmetry 0.08) at Np and +7.96 (asymmetry 0.38) at Pu. That isn't given as a value, since the f shell may be partly filled, and this calculation can't be relied on for which of its orbitals are filled.", "Where the asymmetry is near 1, Vzz's sign and axis say little.", "The remaining notes are on the crystal's structure and ground state.", "The magnetic order is undecided, since the states that were compared may fill their orbitals differently."]}, "run_times": {"this_property": ["r²SCAN+rVV10 single point with electric field gradients (12 atoms, 96 k-points, spin-polarised): 15 min on 16 vCPUs (AMD EPYC)."]}}